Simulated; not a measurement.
{"formula": "Ta2W2O11", "space_group": "R-3m", "property": "thermal expansion", "method": {"name": "harmonic phonons by finite displacements in r²SCAN+rVV10", "program": "Our DFT code for the forces and phonopy 4.13 for the interpolation, with our own scripts for the force constants and sums", "known_error": "In our tests of r²SCAN, 11 of 136 crystals with a measured structure had an imaginary mode, and in 7 crystals whose lowest mode was at 20i to 73i cm⁻¹, VASP's lay within 9 cm⁻¹ of it."}, "notes": ["Wavevectors q are in the reciprocal axes of the conventional cell.", "The values leave out spin–orbit coupling.", "The remaining notes are on the crystal's structure and ground state.", "In a wide-gap oxide of Ti, V, Nb, Ta, Mo or W, the gap in r²SCAN+rVV10 is typically 0 to 15% below the measured edge of absorption, by our tests.", "With spin–orbit coupling a gap in r²SCAN+rVV10 is usually too narrow, so it needn't be nearer the real one than the gap without."], "caution": "Some of these results are doubtful; see the notes after them.", "values": {"mean_linear_expansion_at_300_K_1e-6_per_K": null}, "structure": {"cell": {"a": 5.644, "c": 24.981}, "sites": [["Ta", "6c", 0, 0, 0.1271], ["W", "6c", 0, 0, 0.3843], ["O", "6c", 0, 0, 0.3153], ["O", "9d", 0.5, 0, 0.5], ["O", "18h", 0.1611, 0.8389, 0.0754]], "relaxed_in": "r²SCAN+rVV10", "starting_structure": "a calculated one from the Open Quantum Materials Database"}, "ground_state": {"method": "r²SCAN+rVV10", "program": "our DFT code", "energy_above_hull_meV_per_atom": 58, "magnetic_order": "none"}, "notes_on_the_results": {"notes": ["No expansion was calculated, since the quasi-harmonic approximation needs every phonon to be real.", "There are imaginary modes at 3 of the 4 wavevectors that were calculated. The lowest calculated mode is 34i cm⁻¹ at q = (0, 0, 3/2). It has 81% of its kinetic energy on O and 17% on Ta. O moves furthest. So the crystal would distort at 0 K, unless zero-point motion prevents it. Heat can make such a structure stable, which harmonic phonons can't show."]}, "run_times": {"this_property": ["Our DFT code, r²SCAN+rVV10 single point (15 atoms, 128 k-points): 13 s on 4 vCPUs (AMD EPYC).", "Our DFT code, r²SCAN+rVV10 single point, 49 runs: from 9 s (15 atoms, 128 k-points) to 40 s (30 atoms, 64 k-points) on 16 vCPUs, summing to 16 min.", "Our DFT code, r²SCAN DFPT permittivity and Born charges with their ground state (15 atoms, 49 k-points, further k-points of its own for the field's response): 12 s on 16 vCPUs (AMD EPYC).", "phonopy, phonon spectrum and thermal properties from given force constants (15 atoms): 3 s on 4 vCPUs (AMD EPYC).", "phonopy, phonon density of states from given force constants (15 atoms): 2 s on 4 vCPUs (AMD EPYC).", "Together these used 4.4 vCPU-hours."]}}